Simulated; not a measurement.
{"series": "Capture at the (0/-1) level of defects on a site of Si in orthorhombic Si₂N₂O", "what_changes": "the atom that is put in", "about": "These values are gathered from the members' own records, and the series may have further members that aren't given here. A pair of members is compared in the methods that have both. The methods disagree on it if two put it in opposite orders, each by more than any stated margin, and it's otherwise too close to tell if one is within that margin. Signs are counted likewise. A percentage is null where the mean size is within the margin. Agreement between methods doesn't show that they're right.", "quantities": [{"quantity": "the level above the valence band, in eV", "methods_and_checks": ["DFT, in supercells of 120 to 224 sites, with the screened hybrid HSE06, r²SCAN with 1/ε∞ of exact exchange (DD-r²SCAN), the middle-range hybrid HISS and plain r²SCAN. Each has its own band edges and its own curves, along the line between the two charges' minima. A small v is a vacancy. HSE06's levels passed their lab check, missing 55 measured ones, mostly in Si, Ge and GaN, by 0.13 eV on average (10% of the gap), while HISS's and r²SCAN's failed it. HSE06's differences within a host missed by 0.14 eV, nearly their own mean size, its only three in oxides were about 0.4 eV too shallow, and no gate oxide or silicon nitride was checked."], "members": [{"member": "B_Si", "HISS": 1.56}, {"member": "Al_Si", "DD-r²SCAN": 1.65}, {"member": "P_Si", "note": "0 is never the stable charge. Its own record has further notes. In P_Si(-1), P has left its site.", "DD-r²SCAN": 4.85, "HISS": 4.48, "r²SCAN": 3.3}, {"member": "Sc_Si", "DD-r²SCAN": 1.73, "HISS": 1.32}, {"member": "Ti_Si", "DD-r²SCAN": 4.95, "HISS": 4.51, "r²SCAN": 3.92}, {"member": "V_Si", "DD-r²SCAN": 3.75, "HISS": 3.43, "r²SCAN": 2.93}, {"member": "Cr_Si", "DD-r²SCAN": 3.73, "HISS": 3.44, "r²SCAN": 2.99}, {"member": "Mn_Si", "DD-r²SCAN": 2.57, "HISS": 2.25, "r²SCAN": 1.97}, {"member": "Fe_Si", "DD-r²SCAN": 1.74, "HISS": 1.35, "r²SCAN": 1.05}, {"member": "Co_Si", "DD-r²SCAN": 1.81, "HISS": 1.46}, {"member": "Ni_Si", "note": "Its own record has further notes.", "DD-r²SCAN": 1.91, "r²SCAN": 0.82}, {"member": "Cu_Si", "note": "Its own record has further notes.", "DD-r²SCAN": 2.06, "r²SCAN": 0.95}, {"member": "Zn_Si", "note": "Its own record has further notes.", "DD-r²SCAN": 2.16}, {"member": "Ge_Si", "note": "-1 is never the stable charge.", "DD-r²SCAN": 6.99, "HISS": 6.77, "r²SCAN": 5.21}, {"member": "Sn_Si", "note": "-1 is never the stable charge.", "DD-r²SCAN": 6.02, "HISS": 5.82, "r²SCAN": 4.32}, {"member": "Sb_Si", "DD-r²SCAN": 4.25, "HISS": 3.86, "r²SCAN": 2.64}, {"member": "Bi_Si", "note": "Its own record has further notes.", "DD-r²SCAN": 3.34, "HISS": 2.96, "r²SCAN": 1.87}]}, {"quantity": "the mean of the two charges' relaxation energies, in eV", "methods_and_checks": ["DFT, in supercells of 120 to 224 sites, with the screened hybrid HSE06, r²SCAN with 1/ε∞ of exact exchange (DD-r²SCAN), the middle-range hybrid HISS and plain r²SCAN. Each has its own band edges and its own curves, along the line between the two charges' minima. A small v is a vacancy. These missed their lab check: 20 in HSE06, mostly in GaN, were too large by 0.17 eV on average (53% of their mean), as an offset and not a factor, though changes within a host were good to 28%."], "members": [{"member": "B_Si", "note": "r²SCAN's rests on an extended curve.", "HISS": 1.18}, {"member": "Al_Si", "note": "HSE06's and r²SCAN's rest on an extended curve.", "DD-r²SCAN": 1.12, "HISS": 1.14, "r²SCAN": 0.37}, {"member": "P_Si", "note": "0 is never the stable charge. Its own record has further notes. In P_Si(-1), P has left its site.", "DD-r²SCAN": 2.72, "HISS": 2.74}, {"member": "Sc_Si", "note": "HSE06's and r²SCAN's rest on an extended curve.", "DD-r²SCAN": 1.18, "r²SCAN": 0.49}, {"member": "Ti_Si", "HISS": 1.05, "r²SCAN": 0.9}, {"member": "V_Si", "DD-r²SCAN": 1.02, "r²SCAN": 0.86}, {"member": "Cr_Si", "DD-r²SCAN": 1.25, "HISS": 1.25}, {"member": "Mn_Si", "DD-r²SCAN": 1.0, "r²SCAN": 0.89}, {"member": "Fe_Si", "DD-r²SCAN": 0.95, "HISS": 0.94}, {"member": "Co_Si", "DD-r²SCAN": 0.74, "HISS": 0.9, "r²SCAN": 0.62}, {"member": "Ni_Si", "note": "Its own record has further notes.", "DD-r²SCAN": 0.96, "HISS": 0.95, "r²SCAN": 0.56}, {"member": "Cu_Si", "note": "Its own record has further notes.", "HISS": 1.0}, {"member": "Zn_Si", "note": "Its own record has further notes. r²SCAN's rests on an extended curve.", "DD-r²SCAN": 1.05}, {"member": "Ge_Si", "note": "-1 is never the stable charge. HSE06's, DD-r²SCAN's, HISS's and r²SCAN's rest on an extended curve."}, {"member": "Sn_Si", "note": "-1 is never the stable charge.", "DD-r²SCAN": 1.84, "HISS": 1.86, "r²SCAN": 1.6}, {"member": "Sb_Si", "HISS": 1.41}, {"member": "Bi_Si", "note": "Its own record has further notes.", "DD-r²SCAN": 1.18, "r²SCAN": 1.0}]}, {"quantity": "the classical barrier to capturing an electron, in eV, where the level is in the gap and the curves give one under 2.5", "methods_and_checks": ["DFT, in supercells of 120 to 224 sites, with the screened hybrid HSE06, r²SCAN with 1/ε∞ of exact exchange (DD-r²SCAN), the middle-range hybrid HISS and plain r²SCAN. Each has its own band edges and its own curves, along the line between the two charges' minima. A small v is a vacancy. These missed their lab check: half of 16 in HSE06 were 0.12 to 2.3 eV where the measured activation energy is under 0.09, so a high one doesn't show that the real capture is slow."], "members": [{"member": "B_Si", "note": "HSE06's is over 2.5."}, {"member": "Al_Si", "note": "HSE06's is over 2.5."}, {"member": "P_Si", "note": "0 is never the stable charge. Its own record has further notes. In P_Si(-1), P has left its site.", "HISS": 0.03, "r²SCAN": 0.0}, {"member": "Sc_Si", "note": "HSE06's is over 2.5."}, {"member": "Ti_Si"}, {"member": "V_Si"}, {"member": "Cr_Si", "note": "HSE06's, DD-r²SCAN's, HISS's and r²SCAN's rest on an extended curve."}, {"member": "Mn_Si", "note": "HSE06's is over 2.5. r²SCAN's rests on an extended curve."}, {"member": "Fe_Si", "note": "HSE06's is over 2.5."}, {"member": "Co_Si", "note": "HSE06's is over 2.5."}, {"member": "Ni_Si", "note": "Its own record has further notes. HSE06's is over 2.5."}, {"member": "Cu_Si", "note": "Its own record has further notes. HSE06's is over 2.5."}, {"member": "Zn_Si", "note": "Its own record has further notes. HSE06's is over 2.5."}, {"member": "Ge_Si", "note": "-1 is never the stable charge. HSE06's, DD-r²SCAN's, HISS's and r²SCAN's rest on an extended curve."}, {"member": "Sn_Si", "note": "-1 is never the stable charge.", "DD-r²SCAN": 0.04, "HISS": 0.01, "r²SCAN": 0.01}, {"member": "Sb_Si"}, {"member": "Bi_Si", "note": "Its own record has further notes. HSE06's is not found, as the level stops moving."}]}, {"quantity": "the classical barrier to capturing a hole, in eV, where the level is in the gap and the curves give one under 2.5", "methods_and_checks": ["DFT, in supercells of 120 to 224 sites, with the screened hybrid HSE06, r²SCAN with 1/ε∞ of exact exchange (DD-r²SCAN), the middle-range hybrid HISS and plain r²SCAN. Each has its own band edges and its own curves, along the line between the two charges' minima. A small v is a vacancy. These missed their lab check: half of 16 in HSE06 were 0.12 to 2.3 eV where the measured activation energy is under 0.09, so a high one doesn't show that the real capture is slow."], "members": [{"member": "B_Si", "note": "HSE06's, HISS's and r²SCAN's rest on an extended curve.", "HISS": 0.08, "r²SCAN": 0.02}, {"member": "Al_Si", "note": "HSE06's, DD-r²SCAN's, HISS's and r²SCAN's rest on an extended curve.", "DD-r²SCAN": 0.09, "HISS": 0.0, "r²SCAN": 0.0}, {"member": "P_Si", "note": "0 is never the stable charge. Its own record has further notes. In P_Si(-1), P has left its site. HSE06's is not found, as the level stops moving. DD-r²SCAN's and HISS's rest on an extended curve. In HSE06 the carrier moves to other atoms on the way to the valence band, and the curves follow it."}, {"member": "Sc_Si", "note": "HSE06's, DD-r²SCAN's, HISS's and r²SCAN's rest on an extended curve.", "HISS": 0.02, "r²SCAN": 0.0}, {"member": "Ti_Si", "note": "HSE06's is over 2.5."}, {"member": "V_Si"}, {"member": "Cr_Si", "note": "DD-r²SCAN's and r²SCAN's rest on an extended curve."}, {"member": "Mn_Si", "note": "HSE06's and r²SCAN's rest on an extended curve."}, {"member": "Fe_Si", "note": "HSE06's, DD-r²SCAN's, HISS's and r²SCAN's rest on an extended curve.", "HISS": 0.08, "r²SCAN": 0.07}, {"member": "Co_Si", "note": "DD-r²SCAN's rests on an extended curve."}, {"member": "Ni_Si", "note": "Its own record has further notes. HSE06's, DD-r²SCAN's, HISS's and r²SCAN's rest on an extended curve.", "r²SCAN": 0.05}, {"member": "Cu_Si", "note": "Its own record has further notes. DD-r²SCAN's, HISS's and r²SCAN's rest on an extended curve. In HSE06 the carrier moves to other atoms on the way to the valence band, and the curves follow it.", "r²SCAN": 0.08}, {"member": "Zn_Si", "note": "Its own record has further notes. HSE06's, DD-r²SCAN's, HISS's and r²SCAN's rest on an extended curve.", "r²SCAN": 0.02}, {"member": "Ge_Si", "note": "-1 is never the stable charge. HSE06's is over 2.5."}, {"member": "Sn_Si", "note": "-1 is never the stable charge. HSE06's is over 2.5."}, {"member": "Sb_Si", "note": "HSE06's rests on an extended curve."}, {"member": "Bi_Si", "note": "Its own record has further notes. DD-r²SCAN's rests on an extended curve."}]}]}